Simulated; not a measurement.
{"formula": "CsErCdTe3", "space_group": "Cmcm", "property": "point defect", "of": {"defect": "Er vacancy"}, "method": {"name": "r²SCAN+rVV10 supercell at one k-point, searched from several starting structures in PBEsol, corrected for its size, and set against HSE06's band edges", "program": "VASP 6.6.1, with our DFT code for the band edges and the permittivity, and pydefect 0.10.1 for the correction", "known_error": "This sort of defect wasn't checked systematically, but donors' levels deeper than 0.1 eV were 0.4 eV from measured ones on average, and anion vacancies' 0.6 eV, and localised holes were up to 0.8 eV too deep; formation energies were 0.5 eV off for Schottky and Frenkel pairs, nearly all in halides, and a like calculation of neutral oxygen vacancies was 0.8 eV off."}, "notes": ["Charges from +1 to −3 were calculated, in a supercell of 48 atoms whose images lie 10.7 Å apart. There, at one mean-value k-point, away from Γ, VASP relaxed 23 defect structures with PBEsol, and then, with r²SCAN+rVV10, the best at each charge that the defect held. A relaxation stops, often at its first step in the second functional, once it is predicted to gain under 4 meV more in the first or 8 meV in the second, and that gain is counted. One that runs out of steps may have up to 50 meV left. The size correction (after Kumagai and Oba) uses a static permittivity of 7.3 to 14.3 by axis.", "At a charge of −1 or above, the vacancy's holes can bond the anions around it in many ways. So further starting structures brought those anions together, or moved one towards the empty site. The most promising new structures, if any, were also relaxed in r²SCAN+rVV10, and count where it finds them clearly lower. A still lower one isn't ruled out.", "The remaining notes are on the crystal's structure and ground state.", "Er is calculated as trivalent, with its 4f electrons held in the core, so their moment and levels are left out. Its PAW file is pslibrary's, regenerated with an added f projector that was set by agreement with VASP.", "The gap in r²SCAN+rVV10 is typically 20 to 30% too narrow, by our tests.", "With spin–orbit coupling a gap in r²SCAN+rVV10 is usually too narrow, so it needn't be nearer the real one than the gap without.", "The ground state's values with spin–orbit coupling are our DFT code's without it, plus the changes that VASP finds in r²SCAN, since our DFT code can't add it with our PAW files that hold 4f electrons in the core."], "caution": "Some of these results are doubtful; see the notes after them.", "values": {"host_band_gap_eV": 2.2, "stable_charges": [1, -1, -2, -3], "further_charges_may_be_stable": true, "transition_levels": [{"charges": "+1/-1", "above_valence_band_eV": 0.5, "below_conduction_band_eV": 1.69}, {"charges": "-1/-2", "above_valence_band_eV": null, "below_conduction_band_eV": null}, {"charges": "-2/-3", "above_valence_band_eV": 1.11, "below_conduction_band_eV": 1.09, "kind": "hole localised at the defect"}], "formation_energy_with_fermi_level_at_valence_band_top_eV": {"+1": 1.37, "-1": 2.37, "-2": 3.03, "-3": 4.14}, "formation_energy_with_fermi_level_in_mid_gap_eV": 0.83, "growth_for_these_energies": {"favours_the_defect": "most", "chemical_potentials_from_elements_at_0_K_eV": {"Er": -4.29}, "in_equilibrium_with": ["solid Cs₂Cd₃Te₄ from the Materials Project", "solid CdTe from the Materials Project", "solid Cs₂Te₅ from the Materials Project"]}, "opposite_growth": {"chemical_potentials_from_elements_at_0_K_eV": {"Er": -2.46}, "in_equilibrium_with": ["elemental Cd", "solid CsErTe₂ (structure by analogy)", "solid CsEr₃Te₅ (structure by analogy)"], "adds_to_formation_energy_eV": 1.84}, "unpaired_electrons_outside_4f_shells": {"+1": 0, "-1": 0, "-2": 1, "-3": 0}}, "structure": {"cell": {"a": 4.465, "b": 16.732, "c": 11.707}, "sites": [["Cs", "4c", 0, 0.2511, 0.25], ["Er", "4a", 0, 0, 0], ["Cd", "4c", 0, 0.5416, 0.25], ["Te", "4c", 0, 0.9362, 0.25], ["Te", "8f", 0, 0.3762, 0.5435]], "relaxed_in": "r²SCAN+rVV10", "starting_structure": "a measured one from the Crystallography Open Database"}, "ground_state": {"method": "r²SCAN+rVV10", "program": "our DFT code", "energy_above_hull_meV_per_atom": 0, "magnetic_order_without_4f_moments": "none"}, "notes_on_the_results": {"notes": ["Aligned by the mean electrostatic potential, HSE06's valence-band top lies 0.21 eV below r²SCAN+rVV10's, and its conduction-band bottom 0.15 eV above r²SCAN+rVV10's, whose gap is 1.84 eV with the supercell's settings. These values leave out spin–orbit coupling, which narrows the ground state's gap by 0.26 eV. The 4f electrons of Er are held in the core, so any band edge, level or trapping that they would bring is left out. Unless it is said below, a deep level stays put while those edges move, so its depth changes by that edge's shift.", "The level (+1/−1) is where those two charges cross, but the charge 0 may be stable between them, since its hole might trap itself in so polar a crystal, and no distortion that would trap it was calculated. The charge of +1 may not be stable at all, since the state at a charge of 0 may lie lower. The level (−1/−2) isn't settled, since if the localised hole comes out too deep, it comes out too near the valence band. The crossing (−1/−3) doesn't depend on that, and lies 0.88 eV above the valence-band top. At the level (−2/−3) the hole is localised on a single Te (one with 1 Cd, 3 Cs and 1 Er neighbours). Its energy is taken from the orbital that it empties, in the distorted cell with that orbital filled, since r²SCAN would spread it out, and moves with the valence-band top from r²SCAN to HSE06. In our tests holes that spread this far over their neighbours came out 0.2 to 0.3 eV too deep in a cell of the usual size.", "At a charge of −3, its 6 nearest Te (at first 3.09 to 3.12 Å away) move about 0.2 Å outwards, and its 4 nearest Cd (at first 3.75 Å away) move about 0.2 Å inwards. At a charge of −1, its 6 nearest Te (at first 3.09 to 3.12 Å away) move by up to 0.3 Å outwards and 0.7 Å inwards, and its 4 nearest Cd (at first 3.75 Å away) move by up to 0.2 Å inwards, and two Te have formed a bond of 2.77 Å. At a charge of +1, one Te atom nearby moves 2.6 Å, into the empty site, and then has 4 Te at 3.02 to 3.12 Å and 2 Cd at 3.22 to 3.61 Å. At a charge of −2 the defect has the localised hole. 51% of its orbital is on one Te, with 13% in all on two more Te, up to 4.5 Å away. The first Te's bond to Cd, of 2.74 Å, lengthens by 0.05 Å, its bond to Er, of 2.97 Å, lengthens by 0.14 Å, and its 3 bonds to Cs, of 3.80 to 3.93 Å, lengthen by between 0.07 and 0.11 Å.", "The following capture's numbers are only for information, and aren't settled, since the carrier is loosely trapped, and in GaN such a one's emission came out 0.8 eV too low. At a charge of −2 the defect can capture an electron from the conduction-band bottom, which frees 1.09 eV. The atoms then move, by 4.2 amu^½ Å in mass-weighted distance, and give 0.29 eV to phonons, so the emission peaks at 0.80 eV. Of that relaxation, 0.12 eV is the correction for the cell's size, mostly for the ions' polarisation beyond it. The motion and its forces are only those within the cell. By the forces that set off that motion, the phonons' mean energy is 13 meV, and so the Huang–Rhys factor is 22. That makes the band 0.14 eV wide at half its height in the cold, and 0.29 eV at 300 K. The two states' parabolas cross 0.56 eV up, which is the classical barrier to capture without light. Any error in HSE06's gap passes into these energies.", "These further numbers aren't settled. A state at a charge of 0 isn't counted, since this method can't put a further, loosely held hole on the same footing as the trapped first one. If it is counted, then by r²SCAN+rVV10's own states, at +1, 0, −1, −2 and −3, without the trapped one, the metastable (0/−1) lies 0.08 eV above the valence-band top. A carrier in a wide orbital is counted from its band edge there, and moves with it from r²SCAN to HSE06. The energy of so spread a hole depends on the cell. At its one k-point, the perfect crystal's highest filled level lies 0.16 eV below the valence-band top.", "These numbers aren't settled, and are only for information. Counted from the valence-band top, the runs put the level (−1/−2) at 0.66 eV.", "With the Fermi level less than 0.82 eV below the conduction-band bottom its energy is below zero, so it would form until it had pushed the Fermi level back.", "The size correction reaches 1.7 eV, so the energy at a charge of −3 is less sure. The charge −2 is stable by only 0.23 eV, which is within this method's error, so it may not be stable at all. No charge more positive than +1 was calculated, though one was stable low in the gap for most such vacancies that we took further, so a level may be missing. At a charge of +1 it has in effect become Te on Er's site beside a vacancy of Te. No barrier to that change was calculated, so a plain vacancy may persist, with other levels. Only the nearest neighbours are listed, so longer bonds may be left out.", "The remaining notes are on the crystal's structure and ground state.", "The ground state's band edges weren't searched for again with spin–orbit coupling, so its gap with that may be too wide."]}, "run_times": {"this_property": ["Our DFT code, r²SCAN single point, 2 runs (12 atoms): 7 s (24 k-points) and 13 s (120 k-points) on 4 vCPUs (AMD EPYC).", "Our DFT code, r²SCAN single point with band energies (12 atoms, 24 k-points, bands at 48 k-points): 9 s on 16 vCPUs (AMD EPYC).", "Our DFT code, r²SCAN single point with band energies, 2 runs (12 atoms): 7 s (24 k-points, bands at 8 k-points) and 11 s (81 k-points, bands at 4 k-points) on 4 vCPUs (AMD EPYC).", "Our DFT code, HSE06 single point with band energies (12 atoms, 24 k-points, bands at 1 k-point): 2.1 min on 16 vCPUs (Intel Xeon).", "Our DFT code, r²SCAN DFPT Γ-point phonons, permittivity and Born charges with their ground state (12 atoms, 48 k-points, 256-point k-mesh for the field's response in a reduced basis): 13 min on 16 vCPUs (Intel Xeon).", "pydefect, finite-size charge corrections, 37 runs: 2 to 6 s each on 4 vCPUs (AMD EPYC), summing to 98 s.", "Its runs, timed or not, include those on the perfect crystal, and any on an element, but not those behind its hull of competing phases."]}}